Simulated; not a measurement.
{"series": "CCHCHCHC* → CHCHCHC* + C*, on the clean faces of conductors", "what_changes": "the face", "about": "These values are gathered from the members' own records, and the series may have further members that aren't given here. A pair of members is compared in the methods that have both. The methods disagree on it if two put it in opposite orders, each by more than any stated margin, and it's otherwise too close to tell if one is within that margin. Signs are counted likewise. A percentage is null where the mean size is within the margin. Agreement between methods doesn't show that they're right.", "quantities": [{"quantity": "the reaction's energy, in eV", "methods_and_checks": ["Plane-wave PAW DFT. rev-vdW-DF2 made the structures and vibrations, from starts that learned potentials proposed, and r²SCAN+rVV10, optB88-vdW and RPBE are single points on those structures. optB88-vdW is close kin to rev-vdW-DF2, so their agreement shows little, and RPBE has no dispersion, so it binds large fragments too weakly. A star marks what is adsorbed. Each fragment is alone in its cell on a clean face, where a film that grows is crowded and rough. Energies are electronic, with no zero-point energy unless they say so. Against 9 binding energies of H, O and small molecules on Ru, Rh and Ir, derived from measurements, the mean absolute error was 0.33 eV (29% of the mean size) in rev-vdW-DF2, 0.49 (43%) in r²SCAN+rVV10, 0.33 (29%) in optB88-vdW and 0.29 (25%) in RPBE. In rev-vdW-DF2, all of them were too strong. RPBE's error is mostly that of NH₃ and two alkanes, which it binds too weakly or not at all. In rev-vdW-DF2, 7 differences between them of over 0.2 eV (0.61 on average) were 25% off, and 100% had the right sign. So rev-vdW-DF2 missed our pass mark (0.2 eV and 25%, with differences under 50% off and 85% right in sign). Trends between faces are barely tested. No measured case had a halogen, a precursor or a large ligand, or was on Mo or a compound."], "members": [{"member": "Al₃Sc(111)", "note": "C* has an atom of C sunk below the slab's outer ones, and lies 0.60 eV in rev-vdW-DF2 under its lowest pose without that. Sites under a face weren't sought, so another face's or fragment's may have been missed.", "rev-vdW-DF2": -0.42, "r²SCAN+rVV10": -0.47, "optB88-vdW": -0.42, "RPBE": 0.0}, {"member": "C49-TiSi₂(021)", "rev-vdW-DF2": -0.29, "r²SCAN+rVV10": -0.24, "optB88-vdW": -0.28, "RPBE": 0.06}, {"member": "C54-TiSi₂(131)", "note": "C* moves an atom of the slab by 0.88 Å, so it doesn't simply lie on the face as that was cut.", "rev-vdW-DF2": 0.32, "r²SCAN+rVV10": 0.25, "optB88-vdW": 0.25, "RPBE": 0.42}, {"member": "CsCl-type RuSi(110)", "rev-vdW-DF2": 0.76, "r²SCAN+rVV10": 0.6, "optB88-vdW": 0.78, "RPBE": 1.1}, {"member": "Ir(111)", "rev-vdW-DF2": 0.59, "r²SCAN+rVV10": 0.45, "optB88-vdW": 0.71, "RPBE": 0.73}, {"member": "Mo₃Si(110)", "rev-vdW-DF2": 0.72, "r²SCAN+rVV10": 0.7, "optB88-vdW": 0.79, "RPBE": 0.94}, {"member": "NiSi(010)", "note": "CCHCHCHC* moves an atom of the slab by 1.0 Å, so it doesn't simply lie on the face as that was cut. CHCHCHC* moves an atom of the slab by 1.03 Å, so it doesn't simply lie on the face as that was cut.", "rev-vdW-DF2": -0.26, "r²SCAN+rVV10": -0.48, "optB88-vdW": -0.27, "RPBE": -0.2}, {"member": "Pt(111)", "rev-vdW-DF2": 0.67, "r²SCAN+rVV10": 0.42, "optB88-vdW": 0.72, "RPBE": 0.83}, {"member": "Rh(100)", "rev-vdW-DF2": -0.36, "r²SCAN+rVV10": -0.42, "optB88-vdW": -0.25, "RPBE": -0.29}, {"member": "Rh(111)", "rev-vdW-DF2": 0.58, "r²SCAN+rVV10": 0.44, "optB88-vdW": 0.71, "RPBE": 0.76}, {"member": "Ru(0001)", "rev-vdW-DF2": 0.32, "r²SCAN+rVV10": 0.22, "optB88-vdW": 0.41, "RPBE": 0.42}, {"member": "Ru(10-11)", "rev-vdW-DF2": -0.48, "r²SCAN+rVV10": -0.58, "optB88-vdW": -0.32, "RPBE": -0.34}, {"member": "ZrSi₂(021)", "rev-vdW-DF2": -0.61, "r²SCAN+rVV10": -0.61, "optB88-vdW": -0.53, "RPBE": -0.19}, {"member": "hexagonal MoSi₂(10-11)", "rev-vdW-DF2": 0.16, "r²SCAN+rVV10": 0.02, "optB88-vdW": 0.35, "RPBE": 0.46}, {"member": "tetragonal MoSi₂(110)", "rev-vdW-DF2": 0.06, "r²SCAN+rVV10": -0.1, "optB88-vdW": 0.07, "RPBE": 0.25}, {"member": "γ-TiAl(110)", "rev-vdW-DF2": 0.16, "r²SCAN+rVV10": 0.09, "optB88-vdW": 0.15, "RPBE": 0.35}, {"member": "θ-CuAl₂(001)", "rev-vdW-DF2": 0.67, "r²SCAN+rVV10": 0.66, "optB88-vdW": 0.69, "RPBE": 0.81}, {"member": "θ-CuAl₂(101)", "note": "C* moves an atom of the slab by 0.9 Å, so it doesn't simply lie on the face as that was cut.", "rev-vdW-DF2": 0.58, "r²SCAN+rVV10": 0.72, "optB88-vdW": 0.5, "RPBE": 0.55}], "agreement": {"margin": 0.05, "all methods but RPBE": {"on_each_member's_sign": {"agree": 16, "disagree": 1, "too_close_to_tell": 1}, "on_each_pair's_order": {"agree": 125, "disagree": 10, "too_close_to_tell": 18}}, "all methods": {"on_each_member's_sign": {"agree": 14, "disagree": 2, "too_close_to_tell": 2}, "on_each_pair's_order": {"agree": 121, "disagree": 15, "too_close_to_tell": 17}}, "r²SCAN+rVV10 against rev-vdW-DF2": {"on_each_member's_sign": {"agree": 16, "disagree": 1, "too_close_to_tell": 1}, "on_each_pair's_order": {"agree": 132, "disagree": 5, "too_close_to_tell": 16}, "mean_difference": -0.0833, "mean_absolute_difference_as_percent_of_the_mean_size": 23.5, "mean_absolute_difference_in_changes_between_members_as_percent_of_their_mean_size": 19.8}, "optB88-vdW against rev-vdW-DF2": {"on_each_member's_sign": {"agree": 18, "disagree": 0}, "on_each_pair's_order": {"agree": 133, "disagree": 2, "too_close_to_tell": 18}, "mean_difference": 0.0494, "mean_absolute_difference_as_percent_of_the_mean_size": 15.4, "mean_absolute_difference_in_changes_between_members_as_percent_of_their_mean_size": 15.9}, "RPBE against rev-vdW-DF2": {"on_each_member's_sign": {"agree": 16, "disagree": 1, "too_close_to_tell": 1}, "on_each_pair's_order": {"agree": 134, "disagree": 4, "too_close_to_tell": 15}, "mean_difference": 0.194, "mean_absolute_difference_as_percent_of_the_mean_size": 44.3, "mean_absolute_difference_in_changes_between_members_as_percent_of_their_mean_size": 26.4}}}, {"quantity": "the barrier, as the rise from the reactants to the highest of them, the top and the products, in eV", "methods_and_checks": ["Plane-wave PAW DFT. rev-vdW-DF2 made the structures and vibrations, from starts that learned potentials proposed, and r²SCAN+rVV10, optB88-vdW and RPBE are single points on those structures. optB88-vdW is close kin to rev-vdW-DF2, so their agreement shows little, and RPBE has no dispersion, so it binds large fragments too weakly. A star marks what is adsorbed. Each fragment is alone in its cell on a clean face, where a film that grows is crowded and rough. Energies are electronic, with no zero-point energy unless they say so. Against 15 barriers of small molecules on Ru, Rh, Ir and NiAl, derived from measurements (three are those of functionals that match molecular beams, one of them RPBE), the mean absolute error was 0.41 eV (46% of the mean size) in rev-vdW-DF2, 0.50 (55%) in r²SCAN+rVV10, 0.35 (39%) in optB88-vdW and 0.16 (18%) in RPBE. On average rev-vdW-DF2 put the 7 from the gas 0.56 eV (77%) too low, the 5 splittings on the surface 0.29 eV (31%) too low and the 3 recombinations 0.28 eV (22%) too high. In rev-vdW-DF2, 29 differences between them of over 0.2 eV (0.87 on average) were 58% off, and 86% had the right sign. So rev-vdW-DF2 missed our pass mark (0.2 eV and 25%, with differences under 50% off and 85% right in sign). RPBE met it. Trends between faces are barely tested. No measured case had a halogen, a precursor or a large ligand, or was on Mo or a silicide."], "members": [{"member": "Al₃Sc(111)", "note": "C* has an atom of C sunk below the slab's outer ones, and lies 0.60 eV in rev-vdW-DF2 under its lowest pose without that. Sites under a face weren't sought, so another face's or fragment's may have been missed.", "rev-vdW-DF2": 1.29, "r²SCAN+rVV10": 1.24, "optB88-vdW": 1.25, "RPBE": 1.53}, {"member": "C49-TiSi₂(021)", "rev-vdW-DF2": 1.02, "r²SCAN+rVV10": 1.11, "optB88-vdW": 0.94, "RPBE": 1.01}, {"member": "C54-TiSi₂(131)", "note": "C* moves an atom of the slab by 0.88 Å, so it doesn't simply lie on the face as that was cut.", "rev-vdW-DF2": 1.74, "r²SCAN+rVV10": 1.85, "optB88-vdW": 1.71, "RPBE": 1.89}, {"member": "CsCl-type RuSi(110)", "rev-vdW-DF2": 1.66, "r²SCAN+rVV10": 1.72, "optB88-vdW": 1.65, "RPBE": 1.73}, {"member": "Ir(111)", "rev-vdW-DF2": 1.66, "r²SCAN+rVV10": 1.64, "optB88-vdW": 1.67, "RPBE": 1.72}, {"member": "Mo₃Si(110)", "rev-vdW-DF2": 1.53, "r²SCAN+rVV10": 1.55, "optB88-vdW": 1.54, "RPBE": 1.49}, {"member": "NiSi(010)", "note": "CCHCHCHC* moves an atom of the slab by 1.0 Å, so it doesn't simply lie on the face as that was cut. CHCHCHC* moves an atom of the slab by 1.03 Å, so it doesn't simply lie on the face as that was cut.", "rev-vdW-DF2": 1.56, "r²SCAN+rVV10": 1.54, "optB88-vdW": 1.53, "RPBE": 1.52}, {"member": "Pt(111)", "rev-vdW-DF2": 1.64, "r²SCAN+rVV10": 1.47, "optB88-vdW": 1.75, "RPBE": 1.87}, {"member": "Rh(100)", "rev-vdW-DF2": 1.26, "r²SCAN+rVV10": 1.39, "optB88-vdW": 1.26, "RPBE": 1.15}, {"member": "Rh(111)", "rev-vdW-DF2": 1.68, "r²SCAN+rVV10": 1.68, "optB88-vdW": 1.69, "RPBE": 1.72}, {"member": "Ru(0001)", "rev-vdW-DF2": 1.68, "r²SCAN+rVV10": 1.73, "optB88-vdW": 1.66, "RPBE": 1.67}, {"member": "Ru(10-11)", "rev-vdW-DF2": 1.35, "r²SCAN+rVV10": 1.42, "optB88-vdW": 1.33, "RPBE": 1.3}, {"member": "ZrSi₂(021)", "rev-vdW-DF2": 0.88, "r²SCAN+rVV10": 0.93, "optB88-vdW": 0.89, "RPBE": 0.98}, {"member": "hexagonal MoSi₂(10-11)", "note": "On a rigid slab the saddle has no imaginary mode, so its lowest one is left out of the rates. The top moves an atom of the slab by 0.92 Å, so it doesn't simply lie on the face as that was cut. ", "rev-vdW-DF2": 1.64, "r²SCAN+rVV10": 1.72, "optB88-vdW": 1.68, "RPBE": 2.1}, {"member": "tetragonal MoSi₂(110)", "rev-vdW-DF2": 1.15, "r²SCAN+rVV10": 1.18, "optB88-vdW": 1.12, "RPBE": 1.13}, {"member": "γ-TiAl(110)", "rev-vdW-DF2": 1.65, "r²SCAN+rVV10": 1.72, "optB88-vdW": 1.56, "RPBE": 1.61}, {"member": "θ-CuAl₂(001)", "rev-vdW-DF2": 1.35, "r²SCAN+rVV10": 1.51, "optB88-vdW": 1.32, "RPBE": 1.38}, {"member": "θ-CuAl₂(101)", "note": "C* moves an atom of the slab by 0.9 Å, so it doesn't simply lie on the face as that was cut. The top moves an atom of the slab by 0.83 Å, so it doesn't simply lie on the face as that was cut.", "rev-vdW-DF2": 1.24, "r²SCAN+rVV10": 1.44, "optB88-vdW": 1.2, "RPBE": 0.96}], "agreement": {"margin": 0.05, "all methods but RPBE": {"on_each_member's_sign": {"agree": 18, "disagree": 0}, "on_each_pair's_order": {"agree": 110, "disagree": 9, "too_close_to_tell": 34}}, "all methods": {"on_each_member's_sign": {"agree": 18, "disagree": 0}, "on_each_pair's_order": {"agree": 102, "disagree": 15, "too_close_to_tell": 36}}, "r²SCAN+rVV10 against rev-vdW-DF2": {"on_each_member's_sign": {"agree": 18, "disagree": 0}, "on_each_pair's_order": {"agree": 118, "disagree": 2, "too_close_to_tell": 33}, "mean_difference": 0.0478, "mean_absolute_difference_as_percent_of_the_mean_size": 5.3, "mean_absolute_difference_in_changes_between_members_as_percent_of_their_mean_size": 32.2}, "optB88-vdW against rev-vdW-DF2": {"on_each_member's_sign": {"agree": 18, "disagree": 0}, "on_each_pair's_order": {"agree": 119, "disagree": 0, "too_close_to_tell": 34}, "mean_difference": -0.0128, "mean_absolute_difference_as_percent_of_the_mean_size": 2.3, "mean_absolute_difference_in_changes_between_members_as_percent_of_their_mean_size": 16.3}, "RPBE against rev-vdW-DF2": {"on_each_member's_sign": {"agree": 18, "disagree": 0}, "on_each_pair's_order": {"agree": 116, "disagree": 4, "too_close_to_tell": 33}, "mean_difference": 0.0433, "mean_absolute_difference_as_percent_of_the_mean_size": 7.6, "mean_absolute_difference_in_changes_between_members_as_percent_of_their_mean_size": 58.8}}}]}